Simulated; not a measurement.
{"molecule": "MoF4Cl2", "what": "How dichlorotetrafluoromolybdenum ionises, takes up an electron and breaks into ions, in the gas", "formula": "Cl2F4Mo", "about": "Each species is calculated as one molecule in vacuum, in its lowest form found. Molecules are chosen to fill series, and some have never been made.", "series": ["The ions of MoFₙCl2, in the gas", "The ions of MoF₆₋ₙClₙ, in the gas", "The ions of MoF4Clₙ, in the gas", "Ions by the loss of F from MoFₙCl2, in the gas", "Ions by the loss of F from MoF₆₋ₙClₙ, in the gas", "Ions by the loss of F from MoF4Clₙ, in the gas", "Ions by the loss of Cl from MoFₙCl2, in the gas", "Ions by the loss of Cl from MoF₆₋ₙClₙ, in the gas"], "method": {"program": "PySCF 2.15.1, with density fitting. Our own code converges most of its orbitals, by direct minimisation, moves the atoms, and does some of its sums in a faster order.", "structures": "Relaxed in ωB97X-D3(BJ) and def2-TZVP (def2-SVP on C and H past 12 atoms), with core potentials beyond Kr, and with diffuse s and p functions for an anion. Differences of its forces gave the harmonic vibrations. Hirshfeld's charges and spins rest on spherical, spin-restricted Hartree–Fock atoms in their ground configurations, with fractional fillings.", "search": "A neutral's shapes, conformers and spins were searched with the learned potential OrbMol-v2, and then with DFT. Each ion was relaxed in its likely spins, first in def2-SVP, from the neutral's structure, from forms that the potential proposed and, with up to 8 atoms, from stretched and bent ones. It's the lowest form that any start reached, even if its bonds changed. Other isomers weren't searched for, and may lie lower.", "energies": "Differences of single points on those structures, with all electrons and scalar relativity (X2C), in x2c-TZVPPall with diffuse s, p and d functions (on H, x2c-TZVPall with a diffuse s). Each electronic state is the lowest found in ωB97X-D3(BJ), and the other methods start from it. Open shells are unrestricted, and so is a singlet where that was found to lower it. The main method is ωB97M-V, whose VV10 term is added after convergence, and B2GP-PLYP is a double hybrid. Each species has the spin that is lowest in ωB97M-V, unless all three other functionals put another lower. PBE0, and r²SCAN more so, tend to spread a hole or an extra electron too widely, which makes such ions too stable. An anion counts only if it holds its electron, in ωB97M-V and at its own structure, since the energy of one that doesn't depends on the basis.", "CCSD(T)": "On BHandHLYP's determinant of the same state, in x2c-QZVPPall with diffuse s to f functions (on H, x2c-TZVPPall with diffuse s and p). The empty orbitals are cut to the natural ones with fillings over about 10⁻⁴, and MP2 adds the rest. The valence is correlated, with the outer core of groups 1 to 12 and the filled d shell of groups 13 and 14. It isn't extrapolated to a complete basis.", "shared_terms": "Every method's value includes the same spin–orbit shift, from two-component X2C with Boettger's screening, in a split-valence basis, with 30% exact and 70% non-collinear Slater exchange, whose spin part is scaled where a transition metal's spin would otherwise change. In tests that scaling itself lowered a state by up to 0.14 eV (2% of an ionisation energy), and which states had it isn't recorded. The shift can also miss much of a degenerate level's lowering, which matters most in small radicals of heavy metals. Adiabatic values and thresholds are for 0 K, with the same unscaled zero-point energies. Vertical ones have none. An affinity is positive where the anion lies below the neutral.", "neutrals_whose_search_was_refined_in_PBE0-D3(BJ)_in_dft": ["MoF3Cl2", "MoF4Cl"]}, "checks_against_measurements": ["On 24 measured vertical ionisation energies of transition metals' compounds (d⁰ and d¹⁰ halides and oxides, metallocenes and two carbonyls), ωB97M-V is off by a mean of 0.22 eV (2.3%), which passes the limit of 5% that was set beforehand, as do its trends. It had no case like this one, so this counts as unchecked.", "On 23 measured adiabatic ionisation energies of transition metals' compounds (small oxides, carbonyls, Cp compounds and three monofluorides), ωB97M-V is off by a mean of 0.22 eV (2.9%), which passes the limit of 5% that was set beforehand, as do its trends. It had no case like this one, so this counts as unchecked.", "On 36 measured adiabatic electron affinities of transition metals' compounds (mostly oxides and carbonyls, with only two halides), ωB97M-V is off by a mean of 0.20 eV (9.8%), which passes the limit of 12% that was set beforehand, as do its trends. It had no case like this one, so this counts as unchecked.", "On 14 measured vertical detachment energies (two thirds of them of metal halides' closed-shell anions), ωB97M-V is off by a mean of 0.13 eV (2.7%), but that is too few to judge. It gave no value for 1 more. Its mean signed error is -2.0%, and its largest is 0.22 eV. Its differences between related molecules are 17% off, and 5 of the 5 that are clearly not zero have the right sign. The other methods' mean errors are PBE0-D3(BJ) 11.1% on 14, r²SCAN-D4 15.0% on 14, B2GP-PLYP-D3(BJ) 5.4% on 14, CCSD(T) 1.2% on 14.", "On 16 measured thresholds of dissociative ionisation (of halomethanes, three hydrides and three carbonyls), ωB97M-V is off by a mean of 0.25 eV (2.1%), which passes the limit of 3% that was set beforehand, as do its trends. It had no case like this one, so this counts as unchecked.", "Vertical affinities and the other thresholds have no check of their own."], "check_of_the_search": "120 of these molecules, of up to 25 atoms, were drawn at random and calculated again from other starts, with twice the search. Of 63 main-group ones, 59 kept their ionisation energies and adiabatic affinity within 0.05 eV (about 0.5% of an ionisation energy), and in 1 a value changed by over 0.2 eV or only one search found the ion. Of 57 with a transition metal, 54 kept their ionisation energies and adiabatic affinity within 0.05 eV (about 0.5% of an ionisation energy), and in none a value changed by over 0.2 eV or only one search found the ion.", "check_in_a_second_code": "Psi4 1.11 repeated ωB97M-V's single points for 56 small molecules drawn at random, from its own first guess and with no search for the electronic state. Of 99 adiabatic ionisation energies and affinities, 88 agree within 0.02 eV (about 0.2% of an ionisation energy, or 1% of an affinity), and 9 differ by over 0.1 eV. In 8 of those Psi4's total energies are the higher, as they would be if it stopped in a higher state. The median difference is 0.3 meV. ", "doubts": ["Some of these results are doubtful; see the notes after them."], "ionisation": {"vertical_ionisation_energy": {"eV": {"ωB97M-V": 12.4, "PBE0-D3(BJ)": 12.32, "r²SCAN-D4": 11.99, "B2GP-PLYP-D3(BJ)": 12.26, "CCSD(T)": 12.33}, "agreement": "They agree on its sign, and span 0.41 eV (3% of ωB97M-V's).", "of_which_eV": {"spin–orbit": -0.04}}, "adiabatic_ionisation_energy": {"eV": {"ωB97M-V": 10.95, "PBE0-D3(BJ)": 11.01, "r²SCAN-D4": 11.07, "B2GP-PLYP-D3(BJ)": 10.99, "CCSD(T)": 11.0}, "agreement": "They agree on its sign, and span 0.12 eV (1% of ωB97M-V's).", "of_which_eV": {"zero-point": 0.01, "spin–orbit": -0.04}}, "the_ion's_relaxation_from_the_neutral's_structure_in_ωB97M-V_eV": -1.46, "the_orbital_that_is_emptied_in_ωB97M-V": {"percent_on": {"Cl 3p": 87, "F 2p": 10}, "rms_radius_Å": 1.4, "without_that_electron_it_is_a": "doublet"}}, "attachment": {"vertical_electron_affinity": {"eV": {"ωB97M-V": 4.43, "PBE0-D3(BJ)": 4.13, "r²SCAN-D4": 3.67, "B2GP-PLYP-D3(BJ)": 3.97, "CCSD(T)": 4.21}, "agreement": "They agree on its sign, and span 0.76 eV (17% of ωB97M-V's).", "of_which_eV": {"spin–orbit": 0.05}}, "adiabatic_electron_affinity": {"eV": {"ωB97M-V": 4.8, "PBE0-D3(BJ)": 4.47, "r²SCAN-D4": 4.08, "B2GP-PLYP-D3(BJ)": 4.36, "CCSD(T)": 4.59}, "agreement": "They agree on its sign, and span 0.72 eV (15% of ωB97M-V's).", "of_which_eV": {"zero-point": 0.04, "spin–orbit": 0.02}}, "anion's_vertical_detachment_energy": {"eV": {"ωB97M-V": 5.09, "PBE0-D3(BJ)": 4.73, "r²SCAN-D4": 4.19, "B2GP-PLYP-D3(BJ)": 4.5, "CCSD(T)": 4.79}, "agreement": "They agree on its sign, and span 0.90 eV (18% of ωB97M-V's).", "of_which_eV": {"spin–orbit": 0.02}}, "the_ion's_relaxation_from_the_neutral's_structure_in_ωB97M-V_eV": -0.36, "the_extra_electron's_orbital_in_the_relaxed_anion_in_ωB97M-V": {"percent_on": {"Mo 4d": 60, "Cl 3p": 19, "F 2p": 16, "beyond the free atoms' filled and partly filled shells": 5}, "rms_radius_Å": 1.6, "without_that_electron_it_is_a": "singlet"}}, "breaking": {"a_threshold_is": "The least energy that an electron has to bring, for two parts at rest in their lowest forms. An ion can appear later than that, since no barrier or rate of breaking is calculated, and attachment happens only at the molecule's resonances, which aren't calculated either. A negative threshold means that the step gives out energy. To break a bond into neutrals or an ion pair, an electron usually has to excite the molecule first, which can take several eV more than the energy given. Only the breaks that are listed were calculated, and another, such as one within a ligand or the loss of H2 or HX, may need less.", "breaks": [{"parts": [{"species": "MoF3Cl2", "name": "dichlorotrifluoromolybdenum", "spins": {"MoF3Cl2": "doublet", "MoF3Cl2⁺": "singlet", "MoF3Cl2⁻": "triplet"}, "in_ωB97M-V_eV": {"adiabatic ionisation energy": 9.75, "adiabatic electron affinity": 3.79}}, {"species": "F", "name": "fluorine atom", "spins": {"F": "doublet", "F⁺": "triplet", "F⁻": "singlet"}, "in_ωB97M-V_eV": {"adiabatic ionisation energy": 17.43, "adiabatic electron affinity": 3.34}}], "thresholds": [{"bond dissociation energy at 0 K": "MoF4Cl2 → MoF3Cl2 + F", "eV": {"ωB97M-V": 3.0, "PBE0-D3(BJ)": 3.13, "r²SCAN-D4": 3.69, "B2GP-PLYP-D3(BJ)": 3.34, "CCSD(T)": 3.22}, "agreement": "They agree on its sign, and span 0.69 eV (23% of ωB97M-V's).", "of_which_eV": {"zero-point": -0.07, "spin–orbit": -0.01}}, {"dissociative ionisation": "e⁻ + MoF4Cl2 → MoF3Cl2⁺ + F + 2 e⁻", "eV": {"ωB97M-V": 12.75, "PBE0-D3(BJ)": 12.67, "r²SCAN-D4": 12.9, "B2GP-PLYP-D3(BJ)": 12.7, "CCSD(T)": 12.77}, "agreement": "They agree on its sign, and span 0.23 eV (2% of ωB97M-V's).", "of_which_eV": {"zero-point": -0.04, "spin–orbit": 0.0}, "dissociation_energy_of_MoF4Cl2⁺_into_these_in_ωB97M-V_eV": 1.81}, {"dissociative ionisation": "e⁻ + MoF4Cl2 → MoF3Cl2 + F⁺ + 2 e⁻", "eV": {"ωB97M-V": 20.43, "PBE0-D3(BJ)": 20.56, "r²SCAN-D4": 21.21, "B2GP-PLYP-D3(BJ)": 20.71, "CCSD(T)": 20.54}, "agreement": "They agree on its sign, and span 0.78 eV (4% of ωB97M-V's).", "of_which_eV": {"zero-point": -0.07, "spin–orbit": -0.01}, "dissociation_energy_of_MoF4Cl2⁺_into_these_in_ωB97M-V_eV": 9.48}, {"dissociative attachment": "e⁻ + MoF4Cl2 → MoF3Cl2⁻ + F", "eV": {"ωB97M-V": -0.79, "PBE0-D3(BJ)": -0.44, "r²SCAN-D4": 0.39, "B2GP-PLYP-D3(BJ)": -0.23, "CCSD(T)": -0.5}, "agreement": "They disagree on its sign, and span 1.18 eV (149% of ωB97M-V's).", "of_which_eV": {"zero-point": -0.11, "spin–orbit": -0.01}, "dissociation_energy_of_MoF4Cl2⁻_into_these_in_ωB97M-V_eV": 4.01}, {"dissociative attachment": "e⁻ + MoF4Cl2 → MoF3Cl2 + F⁻", "eV": {"ωB97M-V": -0.33, "PBE0-D3(BJ)": -0.09, "r²SCAN-D4": 0.4, "B2GP-PLYP-D3(BJ)": -0.02, "CCSD(T)": -0.12}, "agreement": "They disagree on its sign, and span 0.73 eV (221% of ωB97M-V's).", "of_which_eV": {"zero-point": -0.07, "spin–orbit": -0.01}, "dissociation_energy_of_MoF4Cl2⁻_into_these_in_ωB97M-V_eV": 4.47}, {"ion pair": "e⁻ + MoF4Cl2 → MoF3Cl2⁺ + F⁻ + e⁻", "eV": {"ωB97M-V": 9.42, "PBE0-D3(BJ)": 9.45, "r²SCAN-D4": 9.61, "B2GP-PLYP-D3(BJ)": 9.34, "CCSD(T)": 9.43}, "agreement": "They agree on its sign, and span 0.27 eV (3% of ωB97M-V's).", "of_which_eV": {"zero-point": -0.04, "spin–orbit": 0.0}}]}, {"parts": [{"species": "MoF4Cl", "name": "chlorotetrafluoromolybdenum", "spins": {"MoF4Cl": "doublet", "MoF4Cl⁺": "singlet", "MoF4Cl⁻": "triplet"}, "in_ωB97M-V_eV": {"adiabatic ionisation energy": 9.94, "adiabatic electron affinity": 3.7}}, {"species": "Cl", "name": "chlorine atom", "spins": {"Cl": "doublet", "Cl⁺": "triplet", "Cl⁻": "singlet"}, "in_ωB97M-V_eV": {"adiabatic ionisation energy": 12.99, "adiabatic electron affinity": 3.59}}], "thresholds": [{"bond dissociation energy at 0 K": "MoF4Cl2 → MoF4Cl + Cl", "eV": {"ωB97M-V": 1.54, "PBE0-D3(BJ)": 1.8, "r²SCAN-D4": 2.28, "B2GP-PLYP-D3(BJ)": 1.95, "CCSD(T)": 1.77}, "agreement": "They agree on its sign, and span 0.74 eV (48% of ωB97M-V's).", "of_which_eV": {"zero-point": -0.05, "spin–orbit": -0.05}}, {"dissociative ionisation": "e⁻ + MoF4Cl2 → MoF4Cl⁺ + Cl + 2 e⁻", "eV": {"ωB97M-V": 11.48, "PBE0-D3(BJ)": 11.55, "r²SCAN-D4": 11.67, "B2GP-PLYP-D3(BJ)": 11.57, "CCSD(T)": 11.55}, "agreement": "They agree on its sign, and span 0.19 eV (2% of ωB97M-V's).", "of_which_eV": {"zero-point": -0.01, "spin–orbit": -0.04}, "dissociation_energy_of_MoF4Cl2⁺_into_these_in_ωB97M-V_eV": 0.53}, {"dissociative ionisation": "e⁻ + MoF4Cl2 → MoF4Cl + Cl⁺ + 2 e⁻", "eV": {"ωB97M-V": 14.52, "PBE0-D3(BJ)": 14.77, "r²SCAN-D4": 15.31, "B2GP-PLYP-D3(BJ)": 14.84, "CCSD(T)": 14.67}, "agreement": "They agree on its sign, and span 0.79 eV (5% of ωB97M-V's).", "of_which_eV": {"zero-point": -0.05, "spin–orbit": -0.02}, "dissociation_energy_of_MoF4Cl2⁺_into_these_in_ωB97M-V_eV": 3.57}, {"dissociative attachment": "e⁻ + MoF4Cl2 → MoF4Cl⁻ + Cl", "eV": {"ωB97M-V": -2.16, "PBE0-D3(BJ)": -1.7, "r²SCAN-D4": -0.94, "B2GP-PLYP-D3(BJ)": -1.58, "CCSD(T)": -1.88}, "agreement": "They agree on its sign, and span 1.22 eV (56% of ωB97M-V's).", "of_which_eV": {"zero-point": -0.08, "spin–orbit": -0.04}, "dissociation_energy_of_MoF4Cl2⁻_into_these_in_ωB97M-V_eV": 2.64}, {"dissociative attachment": "e⁻ + MoF4Cl2 → MoF4Cl + Cl⁻", "eV": {"ωB97M-V": -2.05, "PBE0-D3(BJ)": -1.72, "r²SCAN-D4": -1.29, "B2GP-PLYP-D3(BJ)": -1.56, "CCSD(T)": -1.75}, "agreement": "They agree on its sign, and span 0.76 eV (37% of ωB97M-V's).", "of_which_eV": {"zero-point": -0.05, "spin–orbit": -0.01}, "dissociation_energy_of_MoF4Cl2⁻_into_these_in_ωB97M-V_eV": 2.75}, {"ion pair": "e⁻ + MoF4Cl2 → MoF4Cl⁺ + Cl⁻ + e⁻", "eV": {"ωB97M-V": 7.89, "PBE0-D3(BJ)": 8.03, "r²SCAN-D4": 8.1, "B2GP-PLYP-D3(BJ)": 8.06, "CCSD(T)": 8.02}, "agreement": "They agree on its sign, and span 0.21 eV (3% of ωB97M-V's).", "of_which_eV": {"zero-point": -0.01, "spin–orbit": 0.0}}]}], "notes": ["In ωB97M-V the lowest dissociative ionisation here is e⁻ + MoF4Cl2 → MoF4Cl⁺ + Cl + 2 e⁻, at 11.48 eV. It's the lowest in the other methods too.", "In ωB97M-V the lowest dissociative attachment here is e⁻ + MoF4Cl2 → MoF4Cl⁻ + Cl, at -2.16 eV. Another is lower in PBE0-D3(BJ) and r²SCAN-D4."]}, "structures": [{"species": "MoF4Cl2", "spin": "singlet", "starts_relaxed": {"by the learned potential": 16, "by DFT": 6}, "in_ωB97X-D3(BJ)": {"parts": [{"part": "Mo", "count": 1, "Hirshfeld_charge_e": 0.99}, {"part": "F", "count": 4, "distances_Å": {"Mo–F": 1.823}, "Hirshfeld_charge_e": -0.19}, {"part": "Cl", "count": 2, "distances_Å": {"Mo–Cl": 2.253}, "Hirshfeld_charge_e": -0.11}], "angles_degrees": {"Cl–Mo–Cl": [180], "Cl–Mo–F": [90], "F–Mo–F": [90, 180]}, "zero_point_energy_eV": 0.341, "harmonic_wavenumbers_cm⁻¹": "86 90 119 225 228 257 269 270 308 376 437 643 717 734 735", "atoms_Å": "Mo 0.000 0.000 0.000; F -1.525 0.788 -0.613; F -0.499 -1.571 -0.779; F 0.499 1.570 0.779; F 1.525 -0.788 0.614; Cl 1.071 0.596 -1.890; Cl -1.068 -0.594 1.893"}}, {"species": "MoF4Cl2⁺", "spin": "doublet", "⟨S²⟩_in_ωB97M-V": 0.75, "starts_relaxed": {"by the learned potential": 17, "by DFT": 7}, "in_ωB97X-D3(BJ)": {"parts": [{"part": "Mo", "count": 1, "Hirshfeld_charge_e": 1.09, "Hirshfeld_spin": 0.01}, {"part": "F", "count": 4, "distances_Å": {"Mo–F": 1.792}, "Hirshfeld_charge_e": -0.13, "Hirshfeld_spin": 0.01}, {"part": "Cl", "count": 1, "distances_Å": {"Mo–Cl": 2.128}, "Hirshfeld_charge_e": 0.16, "Hirshfeld_spin": 0.0}, {"part": "Cl", "count": 1, "distances_Å": {"Mo–Cl": 2.779}, "Hirshfeld_charge_e": 0.25, "Hirshfeld_spin": 0.98}], "angles_degrees": {"Cl–Mo–Cl": [180], "Cl–Mo–F": [77, 79, 101, 103], "F–Mo–F": [88, 153, 159]}, "zero_point_energy_eV": 0.35, "harmonic_wavenumbers_cm⁻¹": "99 112 137 159 196 216 235 258 271 354 539 692 786 792 799", "atoms_Å": "Mo 0.000 0.000 0.000; F -1.649 0.650 -0.266; F -0.639 -1.605 -0.476; F 0.317 1.433 1.027; F 1.245 -0.865 0.954; Cl 1.040 0.550 -1.773; Cl -1.358 -0.715 2.317"}}, {"species": "MoF4Cl2⁻", "spin": "doublet", "⟨S²⟩_in_ωB97M-V": 0.75, "starts_relaxed": {"by the learned potential": 17, "by DFT": 7}, "in_ωB97X-D3(BJ)": {"parts": [{"part": "Mo", "count": 1, "Hirshfeld_charge_e": 0.79, "Hirshfeld_spin": 0.79}, {"part": "F", "count": 2, "distances_Å": {"Mo–F": 1.892}, "Hirshfeld_charge_e": -0.31, "Hirshfeld_spin": 0.07}, {"part": "F", "count": 2, "distances_Å": {"Mo–F": 1.839}, "Hirshfeld_charge_e": -0.25, "Hirshfeld_spin": -0.01}, {"part": "Cl", "count": 2, "distances_Å": {"Mo–Cl": 2.349}, "Hirshfeld_charge_e": -0.34, "Hirshfeld_spin": 0.04}], "angles_degrees": {"Cl–Mo–Cl": [180], "Cl–Mo–F": [90], "F–Mo–F": [90, 180]}, "zero_point_energy_eV": 0.3, "harmonic_wavenumbers_cm⁻¹": "91 99 118 148 200 204 224 232 262 319 366 581 635 672 684", "atoms_Å": "Mo 0.000 0.000 0.000; F -1.562 0.826 -0.677; F -0.523 -1.590 -0.760; F 0.524 1.591 0.758; F 1.561 -0.827 0.677; Cl 1.150 0.561 -1.970; Cl -1.150 -0.560 1.970"}}], "notes_on_the_results": {"doubts": ["CCSD(T) is unsure, since its triples move it by 1.17 eV for e⁻ + MoF4Cl2 → MoF4Cl⁻ + Cl (and over 0.6 eV for the adiabatic electron affinity, the vertical electron affinity, the anion's vertical detachment energy and 6 more thresholds)."]}, "run_times": ["search over shapes, conformers and spins, with the learned potential OrbMol-v2 (7 atoms): 21 s on 4 vCPUs (AMD EPYC).", "ωB97X-D3(BJ) relaxations of a neutral species, with its vibrations, and its single points in four functionals and with spin–orbit coupling, and its ions at that structure, its Hartree–Fock orbitals and its dipole in small fields, in PySCF, 3 runs (6 to 7 atoms): 627 to 935 s each on 8 vCPUs (AMD EPYC).", "CCSD(T) in a quadruple-zeta basis, in PySCF, 18 runs (6 to 7 atoms): 334 to 8,227 s each on 32 vCPUs (AMD EPYC, Intel Xeon).", "search over the ions' shapes, conformers and spins, with the learned potential OrbMol-v2, 3 runs (6 to 7 atoms): 23 to 34 s each on 4 vCPUs (AMD EPYC, Intel Xeon).", "ωB97X-D3(BJ) relaxations of a cation, with its vibrations, and its single points in four functionals and with spin–orbit coupling, in PySCF, 3 runs (6 to 7 atoms): 615 to 1,738 s each on 8 vCPUs (AMD EPYC).", "ωB97X-D3(BJ) relaxations of an anion, with its vibrations, and its single points in four functionals and with spin–orbit coupling, in PySCF, 3 runs (6 to 7 atoms): 1,338 to 1,614 s each on 8 vCPUs (AMD EPYC, Intel Xeon).", "ωB97X-D3(BJ) relaxations of a neutral species, with its vibrations, and its single points in four functionals and with spin–orbit coupling, and its ions at that structure, its Hartree–Fock orbitals and its dipole in small fields, in PySCF, 2 runs (1 atoms): 14 to 20 s each on 4 vCPUs (AMD EPYC).", "CCSD(T) in a quadruple-zeta basis, in PySCF, 6 runs (1 atoms): 6 to 10 s each on 4 vCPUs (AMD EPYC).", "ωB97X-D3(BJ) relaxations of a cation, with its vibrations, and its single points in four functionals and with spin–orbit coupling, in PySCF, 2 runs (1 atoms): 10 to 14 s each on 4 vCPUs (AMD EPYC).", "ωB97X-D3(BJ) relaxations of an anion, with its vibrations, and its single points in four functionals and with spin–orbit coupling, in PySCF, 2 runs (1 atoms): 13 s each on 4 vCPUs (AMD EPYC)."]}